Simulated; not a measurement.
{"formula": "Ag7Te6F31", "space_group": "P1", "property": "relaxed structure and formation energy", "method": {"name": "r²SCAN", "program": "our DFT code", "known_error": "On oxides and halides in our tests, it missed measured formation enthalpies by 0.07 eV per atom and volumes by 1% on average. Its competing phases and elements may have used any of our builds. Put on one zero, their energies agreed within 0.13 meV per atom in nine of ten, but about one magnetic run in fifty ended in another state."}, "notes": ["A learned potential took the relaxation's first steps, and DFT finished it. No distortion of lower symmetry was looked for, except any that an order of spins or orbitals brings, so the crystal may be unstable against one.", "The values with spin–orbit coupling rest on a further run, with no atom moved. All the others leave it out. In our tests on six compounds, our DFT code and VASP differed by 0.01 eV per atom on average in the coupling's effect on the formation energy.", "The hull is built from a list of measured and predicted phases of these elements, in the same method. Most of those were relaxed by a learned potential and then loosely by DFT, which in a few left the potential's cell as it was.", "In our tests the cohesive energies of 22 transition metals missed by 0.4 eV per atom on average, and a compound carries its elements' errors in proportion.", "A label such as Ag1 counts that element's sites, in the structure's order.", "The formation energy is relative to fcc Ag, trigonal Te and F₂ molecules.", "Our list of phases has no other structure of this formula, so none was compared.", "r²SCAN puts Cu's and Ag's filled d levels too high, so such a compound's gap is typically 1 to 2 eV too narrow, and can close.", "With spin–orbit coupling a gap in r²SCAN is usually too narrow, so it needn't be nearer the real one than the gap without."], "caution": "Some of these results are doubtful; see the notes after them.", "structure": {"cell": {"a": 9.312, "b": 9.364, "c": 9.366, "alpha": 107.94, "beta": 108.57, "gamma": 108.74}, "sites": [["Ag", "1a", 0, 0, 0], ["Ag", "1a", 0.0267, 0.6211, 0.1547], ["Ag", "1a", 0.1921, 0.9886, 0.6084], ["Ag", "1a", 0.3219, 0.7174, 0.8882], ["Ag", "1a", 0.3959, 0.432, 0.1716], ["Ag", "1a", 0.5453, 0.4557, 0.7789], ["Ag", "1a", 0.5714, 0.821, 0.6213], ["Te", "1a", 0.1605, 0.4135, 0.4311], ["Te", "1a", 0.4124, 0.0372, 0.3423], ["Te", "1a", 0.6146, 0.1906, 0.0029], ["Te", "1a", 0.7617, 0.8391, 0.2208], ["Te", "1a", 0.8461, 0.6003, 0.5823], ["Te", "1a", 0.9881, 0.2595, 0.7643], ["F", "1a", 0.0325, 0.8401, 0.7135], ["F", "1a", 0.1347, 0.6152, 0.5238], ["F", "1a", 0.1203, 0.4542, -0.0008], ["F", "1a", 0.1387, 0.1905, 0.8823], ["F", "1a", 0.1729, 0.8988, 0.15], ["F", "1a", 0.1939, 0.3779, 0.7467], ["F", "1a", 0.2229, 0.2561, 0.2487], ["F", "1a", 0.3056, 0.5707, 0.3745], ["F", "1a", 0.3078, 0.8691, 0.4027], ["F", "1a", 0.3565, 0.163, 0.5184], ["F", "1a", 0.4118, 0.6046, 0.6869], ["F", "1a", 0.4279, 0.0505, 0.0338], ["F", "1a", 0.4431, 0.2482, 0.9023], ["F", "1a", 0.4403, 0.8485, 0.2053], ["F", "1a", 0.478, 1.0009, 0.7651], ["F", "1a", 0.551, 0.6093, 0.0736], ["F", "1a", 0.6153, 0.0686, 0.5251], ["F", "1a", 0.6539, 0.4, 0.5479], ["F", "1a", 0.6563, 0.9016, 0.0452], ["F", "1a", 0.6547, 0.3779, 0.2051], ["F", "1a", 0.6749, 0.6663, 0.4581], ["F", "1a", 0.735, 0.3613, 0.9356], ["F", "1a", 0.7854, 0.7005, 0.7507], ["F", "1a", 0.813, 0.7304, 0.0485], ["F", "1a", 0.842, 0.1038, 0.8323], ["F", "1a", 0.9136, 0.7526, 0.3346], ["F", "1a", 0.9384, 0.316, 0.4502], ["F", "1a", 0.9435, 0.0543, 0.5766], ["F", "1a", 0.9739, 0.0273, 0.2769], ["F", "1a", 0.9943, 0.5784, 0.7728], ["F", "1a", 0.9903, 0.3669, 0.2176]], "relaxed_in": "r²SCAN", "before_relaxation": {"source": "a guess, made by putting other elements into another crystal's structure, and relaxing or resizing it with learned potentials", "space_group": "P1", "cell": {"a": 9.363, "b": 9.41, "c": 9.435, "alpha": 108.63, "beta": 108.68, "gamma": 108.72}, "sites": [["Ag", "1a", 0, 0, 0], ["Ag", "1a", 0.0157, 0.6128, 0.1619], ["Ag", "1a", 0.1802, 0.9864, 0.6087], ["Ag", "1a", 0.3129, 0.7136, 0.8945], ["Ag", "1a", 0.3923, 0.4296, 0.1761], ["Ag", "1a", 0.5283, 0.4515, 0.7786], ["Ag", "1a", 0.5579, 0.8182, 0.6219], ["Te", "1a", 0.149, 0.4062, 0.4268], ["Te", "1a", 0.3996, 0.0385, 0.3457], ["Te", "1a", 0.6072, 0.1893, 0.003], ["Te", "1a", 0.7538, 0.8367, 0.2171], ["Te", "1a", 0.835, 0.6014, 0.5809], ["Te", "1a", 0.9775, 0.2571, 0.7667], ["F", "1a", 0.0297, 0.8404, 0.7203], ["F", "1a", 0.1144, 0.6048, 0.5087], ["F", "1a", 0.1145, 0.457, 0.0016], ["F", "1a", 0.1316, 0.1914, 0.8852], ["F", "1a", 0.1625, 0.8884, 0.1465], ["F", "1a", 0.1807, 0.373, 0.7453], ["F", "1a", 0.2251, 0.2531, 0.2558], ["F", "1a", 0.2952, 0.5655, 0.3727], ["F", "1a", 0.2979, 0.8673, 0.4035], ["F", "1a", 0.3392, 0.1613, 0.521], ["F", "1a", 0.3919, 0.5975, 0.6834], ["F", "1a", 0.4297, 0.0613, 0.0494], ["F", "1a", 0.4316, 0.2424, 0.9024], ["F", "1a", 0.4418, 0.8584, 0.215], ["F", "1a", 0.4603, 0.9887, 0.7676], ["F", "1a", 0.539, 0.6065, 0.0724], ["F", "1a", 0.6034, 0.0814, 0.536], ["F", "1a", 0.6349, 0.4037, 0.5377], ["F", "1a", 0.6475, 0.8959, 0.0411], ["F", "1a", 0.658, 0.3875, 0.2043], ["F", "1a", 0.6697, 0.6747, 0.4614], ["F", "1a", 0.7193, 0.3527, 0.9266], ["F", "1a", 0.7784, 0.7047, 0.7522], ["F", "1a", 0.7997, 0.7199, 0.0432], ["F", "1a", 0.8341, 0.1004, 0.8329], ["F", "1a", 0.9041, 0.7503, 0.3323], ["F", "1a", 0.9249, 0.3042, 0.4385], ["F", "1a", 0.9298, 0.0498, 0.577], ["F", "1a", 0.9664, 0.0218, 0.2704], ["F", "1a", 0.9769, 0.5693, 0.7643], ["F", "1a", 0.9813, 0.3507, 0.2061]]}}, "values": {"formation_energy_eV_per_atom": -1.921, "energy_above_hull_meV_per_atom": 5, "cohesive_energy_eV_per_atom": 3.31, "band_gap_eV": 3.59, "gap_is_direct": true, "least_direct_gap_eV": 3.59, "density_g_per_cm3": 5.37, "volume_Å3_per_atom": 14.82, "magnetic_order": "none", "formation_energy_with_spin_orbit_eV_per_atom": -1.909, "band_gap_with_spin_orbit_eV": 3.49, "least_direct_gap_with_spin_orbit_eV": 3.49, "dimensions_of_bonding": 3, "is_polar": true, "nearest_neighbours_Å": {"Te–F": 1.91, "Ag–F": 2.32}, "neighbours": {"Ag1, Ag5, Ag6 and Ag7": "8 F at 2.32 to 2.91 Å [more F from 3.01 Å]", "Ag2 and Ag3": "7 F at 2.36 to 2.66 Å [1 more F at 2.97 to 3.03 Å]", "Ag4": "6 F at 2.39 to 2.69 Å [2 more F at 2.95 Å]", "Te1": "6 F at 1.92 to 2.35 Å", "Te2, Te3, Te4, Te5 and Te6": "5 F at 1.91 to 2.06 Å", "F1 and F3": "1 Te at 2.00 to 2.01 Å and 2 Ag (1 at 2.36 to 2.37 and 1 at 2.67 to 2.80 Å)", "F2 and F27": "1 Te at 1.95 to 2.07 Å", "F4, F5, F8, F10, F15, F16, F21, F22, F25 and F26": "1 Te at 1.91 to 2.06 Å and 2 Ag at 2.39 to 2.66 Å", "F6, F12, F14, F17, F18, F19, F20, F28, F29, F30 and F31": "1 Te at 1.92 to 1.99 Å and 1 Ag at 2.52 to 2.70 Å (Te–F–Ag 110 to 125°)", "F7": "1 Te at 2.25 Å and 2 Ag at 2.37 and 2.40 Å", "F9, F13, F23 and F24": "1 Te at 1.91 to 1.92 Å and 3 Ag at 2.56 to 2.91 Å", "F11": "3 Ag (1 at 2.32, 1 at 2.39 and 1 at 2.47 Å) and 1 Te at 2.35 Å"}, "shortest_distances_of_other_pairs_Å": {"Ag–Ag": 3.79}, "lowest_mixture_of_other_formulas": [{"formula": "AgTeF5", "space_group": "Pnma", "share_of_atoms": 0.955, "formation_energy_eV_per_atom": -1.963, "structure_is_by_analogy": true}, {"formula": "AgF", "space_group": "P6_3/mmc", "share_of_atoms": 0.045, "formation_energy_eV_per_atom": -1.159, "structure_is_from": "our own calculations"}], "energy_above_that_mixture_meV_per_atom": 5}, "notes_on_the_results": {"notes": ["Through its 6 to 8 F, each Ag shares edges with 0 to 5 Ag and 0 to 3 Te, and corners with 1 to 2 Ag and 2 to 6 Te. Through its 6 F, Te1 shares edges with 2 Ag, and corners with 4 Ag. Through their 5 F, Te2 to Te5 each share edges with 3 Ag, and corners with 3 Ag. Through its 5 F, Te6 shares edges with 2 Ag, and corners with 4 Ag.", "The AgF in the mixture lies 20 meV per atom below a measured form, which is in space group Fm-3m (COD 9008598).", "The relaxed crystal is itself among the listed phases, one built by analogy with a form of Ag₇Zr₆F₃₁.", "No moments survive from a start with parallel spins.", "The band gap is direct, at Γ.", "Its band edges weren't searched for again with spin–orbit coupling, so its gap with that may be too wide."]}, "run_times": {"relaxation_and_ground_state": ["The learned potential PET-MAD, first guess at the structure, which DFT may not use (44 atoms): 16 s on 4 vCPUs (AMD EPYC).", "Our DFT code, r²SCAN single point, 2 runs (44 atoms): 14 s (18 k-points) and 63 s (3×3×3 k-mesh, spin-polarised) on 16 vCPUs (Intel Xeon).", "Our DFT code, r²SCAN relaxation, 2 runs (44 atoms): 39 s (4×4×4 k-mesh, 2 steps) and 70 s (3×3×3 k-mesh, 10 steps) on 16 vCPUs (AMD EPYC).", "Our DFT code, r²SCAN single point with band energies, 2 runs (44 atoms, 3×3×3 k-mesh): 64 s (bands at 17 k-points) and 2.0 min (bands at 80 k-points) on 16 vCPUs (Intel Xeon).", "Our DFT code, r²SCAN+SOC single point with band energies (44 atoms, 18 k-points, bands at 12 k-points): 84 s on 16 vCPUs (Intel Xeon).", "Together these used 2.0 vCPU-hours."]}}